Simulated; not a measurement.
{"molecule": "Fe(CO)(NO)", "what": "The cross section and rate for the ionisation of carbonyl(nitrosyl)iron by electrons, with its polarisability, in the gas", "formula": "CFeNO2", "ligands": {"CO": "carbonyl", "NO": "nitrosyl"}, "about": "Each species is calculated as one molecule in vacuum, in its lowest form found. Molecules are chosen to fill series, and some have never been made.", "series": ["The ions of M(CO)(NO), in the gas", "The ions of Fe(CO)L (L neutral), in the gas", "The ions of Fe(CO)ₙ(NO), in the gas", "The ions of Fe(CO)(NO)ₙ, in the gas"], "method": {"structure": "The lowest form found of the neutral, a doublet, from starts that the learned potential OrbMol-v2 proposed. It was relaxed in ωB97X-D3(BJ), in PySCF.", "cross_section": "The binary-encounter-Bethe (BEB) model of Kim and Rudd (Phys. Rev. A 50, 3954), a formula with no fitted constant, on the binding and kinetic energies of Hartree–Fock orbitals from PySCF 2.15.1. Those are in def2-TZVP. The level with the largest share (88%) of the orbital that ωB97X-D3(BJ)'s ion lacks is moved to ωB97M-V's vertical ionisation energy, as is any that lies above that, and the others keep Hartree–Fock's energies, which are often too deep. The rates depend strongly on those levels, so they're rougher than the peak. It's the total over all the ions that a collision gives, but leaves out excitation followed by autoionisation. Orbitals of like energies are listed together. Atoms beyond Ne have that basis uncontracted, and SBKJC core potentials, after Huo and Kim (Chem. Phys. Lett. 319, 576). Ionisation from those cores is left out.", "on_G₀W₀'s_levels": "The same sum, on ωB97X-D3(BJ)'s orbitals in that basis, with their binding energies from PySCF's G₀W₀ (density-fitted, by analytic continuation), and with no level moved. Each estimates a band of the photoelectron spectrum, without spin–orbit coupling, though beyond about 20 eV a real band often breaks up into satellites. Levels that DFT puts deeper than 40 eV only keep DFT's energies, and are marked so. A level's make-up is Löwdin's, in the free atoms' orbitals. Each spin has levels of its own, which only roughly stand for the ion's multiplets.", "dipole_and_polarisability": "ωB97M-V without its VV10 term, in PySCF, with all electrons in x2c-TZVPPall and diffuse functions. The polarisability is the electronic part alone, from the dipole in small static fields."}, "checks_against_measurements": ["On 1 measured peak cross section of a transition metal's compound, BEB on Hartree–Fock's levels is off by 0.30 Å² (2.0%), but that is too few to judge. BEB on G₀W₀'s levels is off by 9.7%.", "The rates, and the cross sections away from the peak, aren't checked.", "On 23 measured first photoelectron bands of transition metals' compounds (mostly closed shells), G₀W₀ is off by a mean of 0.25 eV (2.6%) and at most 0.7 eV, which passes the limit of 5% that was set beforehand. Their deeper levels aren't checked.", "On 16 measured polarisabilities (of hydrides, halides, three metallocenes and OsO4), ωB97M-V is off by a mean of 0.31 Å³ (3.6%), which passes the limit of 6% that was set beforehand, as do its trends. It had no case like this one, so this counts as unchecked."], "doubts": ["Some of these results are doubtful; see the notes after them."], "vertical_ionisation_energy_eV": {"ωB97M-V": 7.54, "PBE0-D3(BJ)": 7.61, "r²SCAN-D4": 7.75, "B2GP-PLYP-D3(BJ)": 7.47, "CCSD(T)": 7.48}, "Hartree–Fock_orbitals_[binding_eV,kinetic_eV,electrons]": [[8.5, 99.8, 1], [8.6, 98.3, 1, "moved to the ionisation energy"], [10.1, 62.8, 1], [10.5, 75.6, 1], [13.1, 63.1, 1], [13.2, 55.4, 1], [14.2, 126.5, 1], [15.0, 92.4, 1], [16.2, 89.2, 1], [16.6, 55.1, 1], [17.6, 152.3, 1], [17.8, 55.2, 2], [18.1, 55.4, 1], [18.2, 152.9, 1], [18.5, 156.8, 1], [18.5, 193.2, 1], [18.8, 58.7, 3], [19.2, 117.5, 1], [21.6, 74.6, 1], [22.3, 67.5, 1], [22.8, 80.0, 1], [26.6, 73.0, 1], [38.7, 72.2, 1], [41.1, 77.3, 3], [69.1, 102.1, 3], [80.7, 105.2, 3], [110.5, 55.7, 1], [120.3, 56.7, 1], [309.3, 436.1, 2], [424.7, 602.0, 2], [561.1, 794.4, 4]], "BEB_cross_section_Å²": {"8 eV": 0.0241, "10 eV": 0.202, "12 eV": 0.523, "15 eV": 1.08, "20 eV": 2.27, "30 eV": 4.71, "50 eV": 7.2, "70 eV": 8.16, "100 eV": 8.51, "200 eV": 7.62, "500 eV": 4.99, "1000 eV": 3.17}, "its_peak": {"eV": 102, "Å²": 8.51}, "BEB_rate_coefficient_for_Maxwellian_electrons_m³_per_s": {"kT = 2 eV": {"value": 2.8e-16, "with_the_methods'_highest_and_lowest_ionisation_energies": [2.6e-16, 2.8e-16]}, "kT = 3 eV": {"value": 1.7e-15, "with_the_methods'_highest_and_lowest_ionisation_energies": [1.6e-15, 1.7e-15]}, "kT = 5 eV": {"value": 9.5e-15, "with_the_methods'_highest_and_lowest_ionisation_energies": [9.3e-15, 9.6e-15]}, "kT = 10 eV": {"value": 4.9e-14, "with_the_methods'_highest_and_lowest_ionisation_energies": [4.8e-14, 4.9e-14]}}, "on_G₀W₀'s_levels": {"G₀W₀_levels_[binding_eV,kinetic_eV,electrons,make-up]": [[7.8, 100.5, 1, "45% Fe 3d, 21% O 2p"], [7.9, 92.5, 1, "34% N 2p, 30% Fe 3d"], [8.2, 93.5, 1, "35% Fe 3d, 28% O 2p"], [8.4, 132.6, 1, "69% Fe 3d"], [9.3, 147.8, 1, "72% Fe 3d"], [9.7, 150.7, 1, "70% Fe 3d"], [9.9, 174.1, 1, "91% Fe 3d"], [10.7, 182.6, 2, "92% Fe 3d"], [14.1, 55.8, 1, "49% O 2p, 41% N 2p"], [14.1, 63.1, 1, "46% O 2p, 41% N 2p"], [15.3, 72.3, 1, "32% O 2p"], [15.7, 56.7, 2, "40% O 2p, 24% N 2p"], [16.0, 55.9, 3, "62% O 2p"], [16.2, 54.6, 2, "66% O 2p, 28% C 2p"], [16.2, 69.7, 1, "37% O 2p"], [16.7, 66.4, 1, "43% O 2p, 20% N 2p"], [19.3, 69.6, 2, "49% O 2p, 22% C 2s"], [20.2, 73.7, 1, "37% N 2s, 21% O 2s"], [22.0, 74.7, 1, "41% N 2s, 22% O 2s"], [33.8, 74.7, 1, "48% O 2s, 26% N 2s"], [35.1, 78.2, 3, "55% O 2s"], [61.2, 102.4, 3, "99% Fe 3p", "DFT's"], [65.2, 103.9, 3, "99% Fe 3p", "DFT's"], [96.7, 55.6, 1, "98% Fe 3s", "DFT's"], [100.4, 56.1, 1, "98% Fe 3s", "DFT's"], [283.1, 435.4, 2, "99% C 1s", "DFT's"], [394.3, 601.4, 2, "100% N 1s", "DFT's"], [524.9, 793.7, 4, "100% O 1s", "DFT's"]], "BEB_cross_section_Å²": {"8 eV": 0.0146, "10 eV": 0.397, "12 eV": 0.941, "15 eV": 1.73, "20 eV": 3.52, "30 eV": 6.49, "50 eV": 9.35, "70 eV": 10.4, "100 eV": 10.7, "200 eV": 9.49, "500 eV": 6.17, "1000 eV": 3.92}, "its_peak": {"eV": 98, "Å²": 10.7}, "BEB_rate_coefficient_for_Maxwellian_electrons_m³_per_s": {"kT = 2 eV": 4.8e-16, "kT = 3 eV": 2.8e-15, "kT = 5 eV": 1.5e-14, "kT = 10 eV": 6.9e-14}, "agreement": "Its first level, at 7.80 eV, is 3% above ωB97M-V's vertical ionisation energy. Its peak is 26% above that on Hartree–Fock's levels, and its rate at kT = 3 eV is 64% above theirs."}, "in_ωB97M-V": {"dipole_moment_D": 3.49, "mean_polarisability_Å³": 10.3}, "atoms_in_ωB97X-D3(BJ)_Å": "Fe 0.000 0.000 0.000; C 1.601 0.523 0.733; O 2.552 0.950 1.195; N -1.510 0.769 -0.406; O -2.482 1.406 -0.636", "notes_on_the_results": {"doubts": ["In ωB97M-V, Fe(CO)(NO) is a mixture of spins (⟨S²⟩ is 2.26, against 0.75 for a pure doublet), and no energy is corrected for that.", "In ωB97M-V, Fe(CO)(NO)⁺ at the neutral's structure is a mixture of spins (⟨S²⟩ is 2.89, against 2.00 for a pure triplet), and no energy is corrected for that.", "In B2GP-PLYP-D3(BJ), Fe(CO)(NO)⁺ at the neutral's structure slid away from the electronic state that it started in."]}, "run_times": ["ωB97X-D3(BJ) relaxations of a neutral species, with its vibrations, and its single points in four functionals and with spin–orbit coupling, and its ions at that structure, its Hartree–Fock orbitals and its dipole in small fields, in PySCF (5 atoms): 1,225 s on 4 vCPUs (AMD EPYC).", "ωB97X-D3(BJ) single points of a neutral and its cation, with the neutral's Hartree–Fock orbitals and G0W0 levels, in PySCF (5 atoms): 115 s on 4 vCPUs (AMD EPYC)."]}